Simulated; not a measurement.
{"formula": "NiRh3Ir12", "space_group": "P4/mmm", "property": "relaxed structure and formation energy", "method": {"name": "r²SCAN", "program": "our DFT code", "known_error": "On magnetic metals in our tests, it missed measured formation enthalpies by 0.08 eV per atom and volumes by 2% on average. Its competing phases and elements may have used any of our builds. Put on one zero, their energies agreed within 0.13 meV per atom in nine of ten, but about one magnetic run in fifty ended in another state."}, "notes": ["A learned potential took the relaxation's first steps, and DFT finished it. No distortion of lower symmetry was looked for, except any that an order of spins or orbitals brings, so the crystal may be unstable against one.", "The values with spin–orbit coupling rest on a further run, with no atom moved and the spins started along c. All the others leave it out. In our tests on six compounds, our DFT code and VASP differed by 0.01 eV per atom on average in the coupling's effect on the formation energy.", "The hull is built from a list of measured and predicted phases of these elements, in the same method. Most of those were relaxed by a learned potential and then loosely by DFT, which in a few left the potential's cell as it was.", "In our tests the cohesive energies of 22 transition metals missed by 0.4 eV per atom on average, and a compound carries its elements' errors in proportion.", "The states at the Fermi level are averaged over about 0.1 eV.", "A label such as Rh1 counts that element's sites, in the structure's order.", "The formation energy is relative to ferromagnetic fcc Ni, fcc Rh and fcc Ir.", "Our list of phases has no other structure of this formula, so none was compared.", "r²SCAN can give a metal moments that are too large, or that the real one lacks, and can choose the wrong order."], "caution": "Some of these results are doubtful; see the notes after them.", "values": {"formation_energy_eV_per_atom": 0.014, "energy_above_hull_meV_per_atom": 33, "cohesive_energy_eV_per_atom": 6.64, "band_gap_eV": 0.0, "states_at_fermi_level_per_eV_per_atom": 0.95, "unenhanced_sommerfeld_coefficient_mJ_per_K2_per_mol_of_atoms": 2.24, "density_g_per_cm3": 19.91, "volume_Å3_per_atom": 13.94, "magnetic_order": "ferromagnetic", "kind_of_order_is_decided_in_this_method": false, "net_moment_μB_per_formula_unit": 2.02, "formation_energy_with_spin_orbit_eV_per_atom": -0.001, "band_gap_with_spin_orbit_eV": 0.0, "states_at_fermi_level_with_spin_orbit_per_eV_per_atom": 0.97, "dimensions_of_bonding": 3, "is_polar": false, "nearest_neighbours_Å": {"Ir–Ir": 2.68, "Ni–Ir": 2.68, "Rh–Ir": 2.7}, "neighbours": {"Ni": "12 Ir (8 at 2.68 and 4 at 2.70 Å) [cuboctahedron]", "Rh1 and Rh2": "12 Ir at 2.70 to 2.71 Å [cuboctahedron]", "Ir1": "8 Ir at 2.68 Å and 4 Ni at 2.70 Å [cuboctahedron]", "Ir2, Ir3 and Ir5": "4 Rh at 2.70 to 2.71 Å and 8 Ir at 2.70 to 2.71 Å [cuboctahedron]", "Ir4": "2 Ni at 2.68 Å, 8 Ir (2 at 2.68, 4 at 2.70 and 2 at 2.71 Å) and 2 Rh at 2.70 Å [cuboctahedron]"}, "shortest_distances_of_other_pairs_Å": {"Ni–Rh": 3.78, "Ni–Ni": 3.82, "Rh–Rh": 3.82}, "lowest_mixture_of_other_formulas": [{"formula": "RhIr8", "space_group": "I4/mmm", "share_of_atoms": 0.469, "formation_energy_eV_per_atom": -0.012, "structure_is_from": "Alexandria"}, {"formula": "RhIr2", "space_group": "Immm", "share_of_atoms": 0.406, "formation_energy_eV_per_atom": -0.027, "structure_is_from": "Alexandria"}, {"formula": "NiIr", "space_group": "I4_1/amd", "share_of_atoms": 0.125, "formation_energy_eV_per_atom": -0.021, "structure_is_from": "Alexandria"}], "energy_above_that_mixture_meV_per_atom": 33}, "structure": {"cell": {"a": 3.824, "c": 15.249}, "sites": [["Ni", "1a", 0, 0, 0], ["Rh", "1b", 0, 0, 0.5], ["Rh", "2g", 0, 0, 0.248], ["Ir", "1c", 0.5, 0.5, 0], ["Ir", "1d", 0.5, 0.5, 0.5], ["Ir", "2h", 0.5, 0.5, 0.2487], ["Ir", "4i", 0, 0.5, 0.1228], ["Ir", "4i", 0, 0.5, 0.3739]], "relaxed_in": "r²SCAN", "before_relaxation": {"source": "a calculated one from the Alexandria database", "space_group": "P4/mmm", "cell": {"a": 3.855, "c": 15.4}, "sites": [["Ni", "1a", 0, 0, 0], ["Rh", "1b", 0, 0, 0.5], ["Rh", "2g", 0, 0, 0.2475], ["Ir", "1c", 0.5, 0.5, 0], ["Ir", "1d", 0.5, 0.5, 0.5], ["Ir", "2h", 0.5, 0.5, 0.2487], ["Ir", "4i", 0, 0.5, 0.1228], ["Ir", "4i", 0, 0.5, 0.3738]]}}, "notes_on_the_results": {"notes": ["The magnetic order is undecided, since the lowest states are too close to rank with confidence."]}, "run_times": {"relaxation_and_ground_state": ["The learned potential PET-OMat, first guess at the structure, which DFT may not use (16 atoms): 10 s on 4 vCPUs (AMD EPYC).", "Our DFT code, r²SCAN single point, 4 runs (16 atoms): from 22 s (200 k-points, light settings) to 52 s (200 k-points, spin-polarised, light settings) on 4 vCPUs (Intel Xeon), summing to 2.5 min.", "Our DFT code, r²SCAN single point, 13 runs (spin-polarised): from 18 s (32 atoms, 100 k-points, light settings) to 2.5 min (32 atoms, 576 k-points) on 16 vCPUs, summing to 12 min.", "Our DFT code, r²SCAN relaxation (16 atoms, 196 k-points, spin-polarised, 4 steps): 32 s on 16 vCPUs (Intel Xeon).", "Our DFT code, r²SCAN single point with band energies (16 atoms, 1,152 k-points, bands at 111 k-points, spin-polarised): 88 s on 16 vCPUs (Intel Xeon).", "Our DFT code, r²SCAN single point with density of states (16 atoms, 98 k-points, 784-point k-mesh for the density of states, spin-polarised): 28 s on 16 vCPUs (Intel Xeon).", "Our DFT code, r²SCAN+SOC single point with density of states (16 atoms, 98 k-points, 784-point k-mesh for the density of states): 1.7 min on 16 vCPUs (Intel Xeon).", "Together these used 4.5 vCPU-hours."]}}